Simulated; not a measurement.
{"material": "amorphous W₇₀C₃₀", "nominal_atomic_percent": {"C": 30, "W": 70}, "how_its_cells_were_made": "The learned potential PET-MAD-S 1.6 cooled 6 melts of about 100 atoms (starting temperature 4500 K) at 120 K/ps, with its pressure corrected to DFT's, to 45% of their starting temperature, and then to 300 K in a few ps. VASP, in r²SCAN at one k-point, without spin, then relaxed each glass's atoms and volume at 0 K. So fast a quench leaves more disorder than a real glass has, and the composition may really crystallise or unmix.", "cell": "Number 1 of 6. One cell's values scatter about the glass's.", "atoms_in_the_cell": {"C": 30, "W": 70}, "structure": {"method": "A learned potential's quench, relaxed in r²SCAN by VASP.", "cubic_cell_side_angstrom": 10.957, "positions_angstrom": {"C": [[8.43, 8.78, 0.94], [1.43, 9.87, 4.18], [9.89, 1.55, 8.11], [10.02, 3.35, 2.09], [3.21, 8.85, 9.53], [3.51, 6.0, 1.36], [0.12, 4.91, 5.13], [3.6, 4.06, 6.47], [7.66, 7.22, 5.01], [1.9, 6.06, 7.36], [8.62, 10.93, 4.41], [7.53, 1.97, 0.8], [1.89, 4.0, 9.47], [0.6, 8.84, 1.29], [9.82, 9.78, 7.04], [1.47, 6.94, 3.56], [7.53, 3.92, 8.86], [4.6, 1.16, 4.2], [4.91, 4.29, 3.0], [2.54, 0.35, 6.52], [0.19, 0.44, 10.53], [5.78, 8.96, 6.49], [3.7, 0.58, 1.47], [1.98, 3.87, 2.83], [7.79, 10.58, 9.34], [4.56, 7.14, 4.26], [10.3, 4.41, 9.12], [5.2, 6.53, 7.65], [0.56, 8.03, 9.12], [10.04, 6.44, 1.76]], "W": [[0.87, 6.77, 5.65], [5.04, 8.61, 8.48], [6.03, 8.56, 4.49], [10.23, 7.82, 10.71], [0.84, 1.74, 6.8], [5.33, 1.62, 0.47], [2.17, 8.06, 7.89], [4.1, 8.01, 2.26], [6.47, 1.91, 6.96], [0.3, 5.12, 3.01], [1.36, 9.54, 10.4], [7.38, 10.83, 0.47], [10.0, 7.82, 7.73], [6.44, 3.06, 2.47], [6.45, 4.84, 7.09], [2.03, 3.64, 5.05], [3.32, 5.54, 3.41], [9.94, 10.61, 9.0], [8.15, 6.54, 0.55], [7.67, 3.33, 5.04], [6.64, 0.76, 4.69], [1.48, 6.97, 1.34], [8.0, 1.7, 9.35], [1.95, 1.16, 0.47], [3.65, 7.02, 10.52], [2.77, 8.32, 4.61], [6.23, 5.69, 4.35], [2.03, 4.36, 0.67], [8.37, 7.31, 3.04], [9.04, 8.9, 5.27], [9.24, 0.73, 6.25], [5.89, 5.88, 1.68], [7.24, 10.19, 7.35], [7.84, 8.54, 9.56], [4.63, 10.63, 6.1], [8.71, 1.64, 2.87], [5.99, 6.18, 9.59], [0.04, 8.41, 3.3], [0.85, 9.86, 6.26], [4.87, 3.22, 4.91], [10.08, 10.3, 1.23], [2.81, 10.78, 8.49], [6.16, 8.42, 0.63], [9.77, 1.91, 0.49], [2.3, 9.9, 2.16], [7.43, 3.93, 0.03], [9.04, 3.35, 7.43], [10.25, 3.09, 4.83], [0.75, 2.18, 2.63], [3.67, 2.15, 7.08], [3.76, 6.04, 6.06], [7.15, 7.43, 7.04], [0.27, 2.53, 9.36], [8.53, 4.65, 2.76], [10.11, 4.67, 0.33], [4.56, 4.21, 0.32], [9.03, 5.7, 5.62], [3.06, 2.37, 9.56], [4.18, 10.01, 0.03], [3.48, 5.0, 8.52], [5.56, 3.22, 9.07], [0.4, 4.53, 7.2], [10.67, 0.09, 3.92], [0.96, 5.93, 9.44], [2.53, 0.73, 4.5], [5.37, 0.44, 8.94], [7.88, 9.84, 2.85], [5.05, 10.59, 2.78], [8.74, 5.73, 8.89], [3.57, 2.51, 2.59]]}}, "density": {"method": "The volume that VASP's r²SCAN gave after the learned potential's quench.", "known_error": "Against 31 measured amorphous metals it was 3% high on average, and its root-mean-square error in a change was 9%.", "g_per_cm3": 16.7}, "resistivity": {"method": "Calculated by the Kubo–Greenwood formula, in r²SCAN without spin, by our plane-wave PAW DFT code, at 500 eV on a shifted 3×3×3 mesh. The formula's delta function is broadened to a half-width of 0.1 eV at 1/e of its height. The conductivity is averaged over the axes. The structure is VASP's relaxed one, with no thermal motion, so the temperature enters only by the Fermi function. Spin–orbit coupling, localisation beyond the cell, and a real sample's impurities, voids and surfaces are left out.", "known_error": "It narrowly missed our bar on 93 measured amorphous metals with under 40% of Mn, Fe and Co. It was about 10% low on average, and the root-mean-square error of the logarithm was 26% (32% among films), against 53% for one constant. By a split made afterwards, the 71 that are based on transition metals give 21% against 28%, with 83% of clearly different pairs in the right order, where our bar is 85%. All ten that measure over 300 µΩ cm came out at 0.4 to 0.7 of that. Only one of the 93 held nitrogen, and none was a boride or phosphide of an early transition metal.", "cautions": ["Some of these results are doubtful; see the notes after them."], "at_300_k_microohm_cm": 167.0, "at_other_broadenings_microohm_cm": {"0.05 eV": 198.0, "0.2 eV": 156.0, "0.4 eV": 152.0}, "notes_on_the_results": {"cautions": ["In this cell, the program found no broadening at which the conductivity is level at 300 K.", "Among the checked alloys that were calculated at 100 to 200 µΩ cm, one constant did as well as this method (22%), so a small difference from another such alloy may not be real."]}}, "density_of_states": {"method": "Our sums over the same levels, in r²SCAN without spin, by our plane-wave PAW DFT code, each broadened by exp(−x²/s²) with s = 0.15 eV, and counting both spins.", "known_error": "It wasn't checked against measurements. A measured Sommerfeld coefficient is larger than the bare one, by the electrons' coupling to vibrations and spins.", "at_the_fermi_level_per_ev_and_atom": 0.46}, "run_times": ["r²SCAN ground state and Kubo–Greenwood sums in our DFT code (100 atoms): 147 s on 16 vCPUs (AMD EPYC)."]}